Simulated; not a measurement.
{"formula": "Ca2ScNbO6", "space_group": "P2_1/c", "property": "band gap under pressure", "method": {"name": "r²SCAN, from cells of slightly less and more volume with the shape and atoms relaxed, at 0 K", "program": "dft", "known_error": "In our tests of r²SCAN on nine mostly stiff crystals without moments, the gap's dE/d ln V was on average 1.0 eV from the measured one and its dE/dP 7 meV per GPa, though a soft crystal's error per GPa can be many times that."}, "notes": ["The remaining notes are on the crystal's structure and ground state.", "In a wide-gap oxide of Ti, V, Nb, Ta, Mo or W, the gap in r²SCAN is typically 0 to 15% below the measured edge of absorption, by our tests."], "values": {"gap_slope_with_pressure_meV_per_GPa": 10.6, "gap_slope_with_log_volume_eV": -1.77, "least_direct_gap_slope_with_log_volume_eV": -1.77, "hydrostatic_bulk_modulus_GPa": 166}, "structure": {"cell": {"a": 5.485, "b": 5.658, "c": 9.581, "beta": 124.96}, "sites": [["Ca", "4e", 0.2615, 0.0516, 0.7486], ["Sc", "2a", 0, 0, 0], ["Nb", "2d", 0.5, 0, 0.5], ["O", "4e", 0.1591, 0.0339, 0.2571], ["O", "4e", 0.2576, 0.6962, 0.0495], ["O", "4e", 0.3604, 0.2104, 0.0539]], "relaxed_in": "r²SCAN", "starting_structure": "a calculated one from the Materials Project"}, "ground_state": {"method": "r²SCAN", "program": "dft", "energy_above_hull_meV_per_atom": 0, "band_gap_eV": 3.84, "magnetic_order": "none"}, "notes_on_the_results": {"notes": ["With 2% less and more volume (steps of 0.02 in ln V), and the shape and atoms relaxed, the pressure changes by +3.47 and −3.19 GPa, which is a bulk modulus of 166 GPa. Each 1% of volume changes a by 0.35%, b by 0.30% and c by 0.34%, and the angles too.", "The r²SCAN gap changes by +35 meV when squeezed and by −36 meV when stretched, so dE/d ln V is −1.77 eV and dE/dP is 10.6 meV per GPa.", "The gap stays direct, so the least direct gap has nearly the same slope."]}, "run_times": {"this_property": ["r²SCAN relaxation in a fixed cell, 7 runs (20 atoms, 150 k-points): from 13 s (1 step) to 34 s (4 steps) on 16 vCPUs, summing to 2.5 min.", "r²SCAN single point with band energies, 3 runs (20 atoms, 36 k-points): from 11 s (bands at 58 k-points) to 13 s (bands at 46 k-points) on 16 vCPUs (AMD EPYC), summing to 36 s.", "Together these used 50 vCPU-minutes."]}}